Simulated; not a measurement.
{"title": "HF breaking the Si–O back bond of (*O)₃SiF, on amorphous SiO₂ with 1.4 free OH per nm², at site 1", "sort": "cleavage of a back bond", "process": "chemical etching, by neutral molecules or atoms in a vacuum, with no ions, light or solvent", "equation": "(*O)₃SiF + HF(g) → (*O)₂SiF₂ + *OH", "notation": "A star marks an atom that is bound to the rest of the solid, a dot a dangling bond, and (g) one molecule or atom in the gas.", "surface": "amorphous SiO₂ with 1.4 free OH per nm². On the reacting Si atom, F took the place of OH. The values are those of this slab's site 1 alone, and a glass's other sites can differ widely, even with the same formula.", "molecules": ["HF, hydrogen fluoride"], "series": [{"series": "A molecule breaks one of a surface atom's bonds (the proton's relay: none; the surface: amorphous SiO₂ with 1.4 free OH per nm²; the site: 1; the bond: to *O (a back bond); the atom's end groups: F; the atom's bonds to the solid: 3)", "what_changes": "the etchant", "here": "HF"}, {"series": "A molecule breaks one of a surface atom's bonds (the etchant: HF; the surface: amorphous SiO₂ with 1.4 free OH per nm²; the site: 1; the bond: to *O (a back bond); the atom's end groups: F; the atom's bonds to the solid: 3)", "what_changes": "the proton's relay", "here": "none"}, {"series": "A molecule breaks one of a surface atom's bonds (the etchant: HF; the proton's relay: none; the surface: amorphous SiO₂ with 1.4 free OH per nm²; the site: 1; the bond: to *O (a back bond); the atom's bonds to the solid: 3)", "what_changes": "the atom's end groups", "here": "F"}, {"series": "A molecule breaks one of a surface atom's bonds (the etchant: HF; the proton's relay: none; the atom's end groups: F; the atom's bonds to the solid: 3; the kind of bond: one to the solid)", "what_changes": "the surface and its site, and where an atom has unlike bonds the one that breaks", "here": "amorphous SiO₂ with 1.4 free OH per nm²; site 1; (*O)₃SiF; bond to *O (a back bond)"}, {"series": "A molecule breaks one of a surface atom's bonds (the etchant: HF; the proton's relay: none; the surface: amorphous SiO₂ with 1.4 free OH per nm²; the site: 1; the atom's end groups at first: F; the kind of bond: one to the solid; the earlier steps' gas: HF)", "what_changes": "the number of earlier steps on that atom", "here": "0, (*O)₃SiF, bond to *O (a back bond)"}], "method": {"slab": "The slab was cut from a glass that the learned potential PET-MAD-S 1.6 quenched from the melt, and that r²SCAN+rVV10 relaxed to zero stress. Its lower part is held, and the cut bonds there are capped with H or OH. That potential chose which silanols to condense, and annealed the top, and r²SCAN+rVV10 then chose among several forms. For this record DFT relaxed all but the 34 held atoms of the slab's 94 (Si₂₉H₇O₅₇F), in a periodic cell of 12.05 by 12.04 Å at 91° (1.45 nm²) that is 25 Å high. The cell's sides and the held atoms' places were set beforehand, with our DFT code, another plane-wave PAW code.", "dft": "Plane-wave PAW DFT in VASP 6.6.1, with a cutoff of 500 eV, the Γ point alone, Gaussian smearing of 0.01 eV and a dipole correction. Each gas is one molecule in a box, at the same cutoff. The PAW datasets are VASP's F_GW_new, H_GW, O_GW_new and Si, whose projectors are applied in real space on slabs. Structures were converged on r²SCAN+rVV10's own forces, to 0.03 eV/Å unless a doubt says otherwise, by our optimiser, in which a learned potential only chooses the next point. Each energy is then a single point from a fresh start, with its total moment held at a whole number. Where a closed shell on a slab had orbitals that polarise easily, or a narrow gap, a start with opposed moments was tried too, and a triplet if that won, if the gap was narrow or, in r²SCAN+rVV10, if one atom had filled and empty levels close together. A molecule with a small gap was tried at other total moments. Other methods began from r²SCAN+rVV10's moments, and on a slab kept an open shell's total. The lowest state is given, and that search can miss a lower one. The values in HSE06-D3(BJ), rev-vdW-DF2 and RPBE are such single points on r²SCAN+rVV10's structures, and not those methods' own minima or saddles. RPBE has no dispersion term, so can put a state that dispersion binds, as it does a large adsorbed molecule, far too high. Short launches in RPBE start each run, seed its spins, and print the charges of r²SCAN+rVV10's orbitals, which they then hold still. Their energies and forces, of which VASP can warn, aren't used. HSE06's exact exchange is on VASP's coarser grid (PRECFOCK = Fast), which by an estimate puts about 1% of such cases off by 0.02 to 0.05 eV, or over 10% of a small value.", "search": "Paths were searched with the potential PET-MAD (PET-MAD-S 1.6, learned from r²SCAN without spin), with D3(BJ) added. From 3 choices of reacting atoms it relaxed 179 poses with the bonds half made, tried to climb from 26 of them to saddles, and drove the bonds from 16 other starts, and found 36 paths, repeats included. 6 of the lowest paths were then tried in DFT. The record gives one that runs downhill from the gas if there is one, and otherwise the lowest, preferring those without side reactions. Each saddle has a negative curvature in DFT, and was followed down on both sides. A lower path, or another reaction altogether, may exist. Any barrier between the gas and the path's start wasn't searched for in DFT. Beside those counts, a second search from 40 new starts, with another learned potential, offered DFT two further paths. The path that is given came from it. The lowest product was also sought by a second search, from new starts.", "clusters": "A value “on a cluster” is the slab's in HSE06-D3(BJ), plus the named method's less HSE06-D3(BJ)'s on H6F2O3Si2, which is cut from each structure around the reacting atoms, with H on its 5 cut bonds. A gas is its own cluster. Those runs are PySCF's, all-electron and scalar-relativistic (X2C), with density fitting and no counterpoise correction. The functionals are in x2c-TZVPPall with added diffuse functions, and the VV10 and rVV10 terms are evaluated on densities that were converged without them. CCSD(T) is on restricted Hartree–Fock orbitals in x2c-TZVPPall, with a frozen core, and without the empty natural orbitals that MP2 and HSE06 hardly fill. MP2 adds those orbitals and the step to x2c-QZVPPall with diffuse functions, without extrapolating. Whatever the cluster leaves out, such as most of a molecule's binding by dispersion, stays the hybrid's. As a test of the cut, the change from r²SCAN+rVV10 to HSE06-D3(BJ) in the barrier differs by 0.03 eV between cluster and slab, or 3% of that value. In six steps of deposition, ωB97M-V's values on a cluster lay a mean 0.07 eV (6%) from its values on the whole slab in our DFT code, mostly binding more, and 0.19 eV (25%) for one adsorption.", "zero_point_terms": "They are harmonic, from the vibrations of 8 atoms at and around the reacting bonds, with all the others held. DFT's are from central differences of 0.03 Å, which soften the turning of an X–H, so that a free H₂'s or HF's reads up to about 200i cm⁻¹. "}, "known_errors": ["Where 17 saddles from the same search were set against experiments, mostly for small molecules on silicon and metals, r²SCAN+rVV10's energy from the gas was off by 0.38 eV on average (70% of their mean size), and too low in 16. Against seven measured activation energies of eliminations from silanes, halodisilanes and germanes in the gas, r²SCAN+rVV10 with zero-point terms was off by 0.18 eV on average (8%), and missed our mark on the changes between like reactions (0.28 eV off, or about 100% of their mean size). On those molecules ωB97M-V (7%) and CCSD(T) (5%) met our marks. The highest step of one atom's removal didn't predict the measured activation energies of eight whole etches of Si and SiO₂, and missed our mark. Three of those, all by halogens or their atoms, had a stage for which no path to a stable product was found, and the other five were off by 0.8 eV on average (about 80%). These checks, and any counts of repeated searches, are from calculations in our DFT code, another code. The quickest 26 of 28 steps that were searched afresh in both codes had the same sort of outcome, though in one a search found only a part of the path. Their r²SCAN+rVV10 barriers and other energies differed by a mean 0.018 eV (under 2%), and by at most 0.05 eV but for two reaction energies (0.13 and 0.28 eV), whose searches probably found different products. The other 2 weren't compared.", "In a random 44 steps with a whole barrier, a harder search from another seed moved that by a mean 0.04 eV (3%), and lowered no highest saddle by over 0.05 eV, but in two it found only a barrier 0.3 or 0.5 eV (5 or 48%) higher. Of eight with a partial or stray path, it lowered one by 1.05 eV (75% of those barriers' mean). Of 11 with no barrier, it gave a saddle in one. ", "Energies are electronic ones, extrapolated to no smearing, with no zero-point, thermal or entropy terms and no spin–orbit coupling. They hold for this slab and coverage, and the slab's size wasn't varied for this case."], "doubts": ["This is one patch of 1.5 nm² of one glass, whose sites differ from each other and from other patches'. It has strained small rings, and hollows about 5 Å deep. Its two silanols are a vicinal pair, with no hydrogen bond. One top Si is strongly flattened, and may be unusually reactive."], "reacting_bonds": {"mechanism_searched": "The reacting Si atom gains F, and the O atom from which it parts gains H.", "site_and_mechanism": "directly", "bonds_to_form": ["Si79–F95", "O80–H96"], "bonds_to_break": ["F95–H96", "Si79–O80"]}, "outcome": "One saddle was found on the path.", "values": [{"quantity": "barrier", "definition": "The energy of the saddle less that of the adsorbed complex. The path itself starts 0.07 eV above the latter, and no barrier between those two was calculated.", "eV": {"r²SCAN+rVV10": 0.76, "CCSD(T) on a cluster": 1.01, "HSE06-D3(BJ)": 0.87, "rev-vdW-DF2": 0.77, "RPBE": 1.03, "ωB97M-V on a cluster": 0.88}, "agreement": "The slab's 3 methods with dispersion span 0.11 eV, or 14% of r²SCAN+rVV10's value.", "zero_point_term_to_add_eV": {"r²SCAN+rVV10": -0.07}}, {"quantity": "saddle's energy from the gas", "definition": "The energy of the saddle less that of the reactants apart. It's negative where the saddle lies below the gas's level.", "eV": {"r²SCAN+rVV10": 0.28, "CCSD(T) on a cluster": 0.61, "HSE06-D3(BJ)": 0.46, "rev-vdW-DF2": 0.37, "RPBE": 0.88, "ωB97M-V on a cluster": 0.48}, "agreement": "The slab's 3 methods with dispersion agree on the sign, and span 0.18 eV, or 64% of r²SCAN+rVV10's value. RPBE, without dispersion, has the same sign as r²SCAN+rVV10.", "zero_point_term_to_add_eV": {"r²SCAN+rVV10": 0.01}}, {"quantity": "reverse barrier", "definition": "The energy of the saddle less that of the path's end.", "eV": {"r²SCAN+rVV10": 2.24, "CCSD(T) on a cluster": 2.48, "HSE06-D3(BJ)": 2.34, "rev-vdW-DF2": 1.99, "RPBE": 2.21, "ωB97M-V on a cluster": 2.35}, "agreement": "The slab's 3 methods with dispersion span 0.35 eV, or 16% of r²SCAN+rVV10's value.", "zero_point_term_to_add_eV": {"r²SCAN+rVV10": -0.11}}, {"quantity": "adsorption energy", "definition": "The energy of the adsorbed complex less that of the reactants apart. It's negative where the gas binds, before it reacts. Only places near the reacting sites were searched.", "eV": {"r²SCAN+rVV10": -0.47, "CCSD(T) on a cluster": -0.4, "HSE06-D3(BJ)": -0.4, "rev-vdW-DF2": -0.41, "RPBE": -0.14, "ωB97M-V on a cluster": -0.4}, "agreement": "The slab's 3 methods with dispersion agree on the sign, and span 0.07 eV, or 15% of r²SCAN+rVV10's value. RPBE, without dispersion, has the same sign as r²SCAN+rVV10.", "zero_point_term_to_add_eV": {"r²SCAN+rVV10": 0.08}}, {"quantity": "reaction energy", "definition": "The energy of the path's end less that of the reactants apart. It's negative where the step releases energy. The product is the minimum in which this path ends, and may not be the lowest.", "eV": {"r²SCAN+rVV10": -1.96, "CCSD(T) on a cluster": -1.87, "HSE06-D3(BJ)": -1.88, "rev-vdW-DF2": -1.62, "RPBE": -1.33, "ωB97M-V on a cluster": -1.87}, "agreement": "The slab's 3 methods with dispersion agree on the sign, and span 0.34 eV, or 17% of r²SCAN+rVV10's value. RPBE, without dispersion, has the same sign as r²SCAN+rVV10.", "zero_point_term_to_add_eV": {"r²SCAN+rVV10": 0.11}}, {"quantity": "reaction energy to the lowest product found", "definition": "The same equation's energy, to the lowest product of a separate search over sites and conformers, which a learned potential proposed and DFT relaxed. No path to that product was calculated. This case's series take this value. Its route or site: directly. In it Si79 is bonded to F94, O70, F95 and O68; O80 is bonded to H96 and Si75; F95 is bonded to Si79; H96 is bonded to O80.", "eV": {"r²SCAN+rVV10": -2.01, "HSE06-D3(BJ)": -1.93, "rev-vdW-DF2": -1.69, "RPBE": -1.38}, "agreement": "The slab's 3 methods with dispersion agree on the sign, and span 0.32 eV, or 16% of r²SCAN+rVV10's value. RPBE, without dispersion, has the same sign as r²SCAN+rVV10."}], "rate_constants": {"about": "log₁₀ of rates in s⁻¹ over one saddle at one site, by harmonic transition-state theory. Each takes its method's energies, and r²SCAN+rVV10's quantum vibrations of the atoms that the zero-point terms cover, with those under 50 cm⁻¹ raised to that. The spread is that of the methods with dispersion. It isn't the whole error, since tunnelling, other paths, anharmonic motion and the other atoms' entropy are left out. None is given where a barrier is too low for the theory, or from a molecule that the method binds by under 3kT. They haven't been checked against measurements, and aren't rates of growth or etching.", "tables": [{"of": "From the gas over the saddle. It's for a free site and an ideal gas at 1 Torr, and holds while adsorbed molecules mostly desorb again. None is given where they would mostly fill the site.", "rates": [{"celsius": 25, "log10_per_second": {"r²SCAN+rVV10": -2.0, "CCSD(T) on a cluster": -7.6, "HSE06-D3(BJ)": -5.1, "rev-vdW-DF2": -3.5, "RPBE": -12.2, "ωB97M-V on a cluster": -5.4}, "spread_in_decades": 5.6}, {"celsius": 250, "log10_per_second": {"r²SCAN+rVV10": -0.1, "CCSD(T) on a cluster": -3.3, "HSE06-D3(BJ)": -1.9, "rev-vdW-DF2": -1.0, "RPBE": -5.9, "ωB97M-V on a cluster": -2.1}, "spread_in_decades": 3.2}, {"celsius": 600, "log10_per_second": {"r²SCAN+rVV10": 0.9, "CCSD(T) on a cluster": -1.0, "HSE06-D3(BJ)": -0.1, "rev-vdW-DF2": 0.4, "RPBE": -2.5, "ωB97M-V on a cluster": -0.2}, "spread_in_decades": 1.9}]}, {"of": "From the adsorbed complex over the saddle. The molecule can desorb instead, so this doesn't rank gases by how readily they react.", "rates": [{"celsius": 25, "log10_per_second": {"r²SCAN+rVV10": 0.4, "CCSD(T) on a cluster": -3.9, "HSE06-D3(BJ)": -1.5, "rev-vdW-DF2": 0.1, "RPBE": null, "ωB97M-V on a cluster": -1.7}, "spread_in_decades": 4.3}, {"celsius": 250, "log10_per_second": {"r²SCAN+rVV10": 5.4, "CCSD(T) on a cluster": 2.9, "HSE06-D3(BJ)": 4.3, "rev-vdW-DF2": 5.2, "RPBE": null, "ωB97M-V on a cluster": 4.1}, "spread_in_decades": 2.5}, {"celsius": 600, "log10_per_second": {"r²SCAN+rVV10": 8.0, "CCSD(T) on a cluster": 6.5, "HSE06-D3(BJ)": 7.3, "rev-vdW-DF2": 7.9, "RPBE": null, "ωB97M-V on a cluster": 7.2}, "spread_in_decades": 1.5}]}, {"of": "Backwards from the path's end over the saddle.", "rates": [{"celsius": 25, "log10_per_second": {"r²SCAN+rVV10": -23.9, "CCSD(T) on a cluster": -28.0, "HSE06-D3(BJ)": -25.6, "rev-vdW-DF2": -19.6, "RPBE": -23.4, "ωB97M-V on a cluster": -25.8}, "spread_in_decades": 8.4}, {"celsius": 250, "log10_per_second": {"r²SCAN+rVV10": -8.4, "CCSD(T) on a cluster": -10.8, "HSE06-D3(BJ)": -9.4, "rev-vdW-DF2": -6.0, "RPBE": -8.1, "ωB97M-V on a cluster": -9.5}, "spread_in_decades": 4.8}, {"celsius": 600, "log10_per_second": {"r²SCAN+rVV10": -0.2, "CCSD(T) on a cluster": -1.6, "HSE06-D3(BJ)": -0.8, "rev-vdW-DF2": 1.3, "RPBE": 0.0, "ωB97M-V on a cluster": -0.8}, "spread_in_decades": 2.9}]}]}, "states": {"about": "All of these are r²SCAN+rVV10's, unless a key names another method. An atom's number is its place in the cell, and a bonded neighbour is any atom within about 1.3 times the sum of the covalent radii, which at a saddle can be a mere contact. Energies count from the surface before the step, with any arriving gas far away. An imaginary wavenumber is from DFT's curvature along a direction that the optimiser's model gave, so its size is roughly a lower limit. Stiff vibrations are the harmonic ones above 1300 cm⁻¹, of the atoms around the reacting bonds alone. A slab's gap and edges are those of the whole thin slab at its k-points, surface states and underside included, so they aren't the material's own. Where a molecule has no bound empty level, its LUMO is a state of its box. The dipole is the whole cell's, and is positive where its positive end is on top. Bader's charges are from VASP's smooth valence density, in basins that critic2 found, and in tests lay up to 0.23 e from those of our DFT code (about 6% of Si's, and 10% of H's). ", "in_order": [{"state": "the surface before the step", "is": "a minimum", "lengths_Å": {"Si79–O80": 1.66}, "bonded_neighbours_Å": {"Si79": "F94 1.58, O70 1.62, O68 1.64, O80 1.66", "O80": "Si79 1.66, Si75 1.67"}, "bader_charges_e": {"Si79": 3.25, "O80": -1.61}, "gap_eV": {"r²SCAN+rVV10": 5.76, "HSE06-D3(BJ)": 6.88}, "band_edges_from_the_vacuum_eV": {"r²SCAN+rVV10": {"highest_filled": -8.06, "lowest_empty": -2.29}, "HSE06-D3(BJ)": {"highest_filled": -8.99, "lowest_empty": -2.11}}, "dipole_e_Å": -0.5, "angles_deg": {"Si79–O80–Si75": 124}}, {"state": "the arriving gas", "is": "a molecule of HF", "lengths_Å": {"F95–H96": 0.92}, "stiff_vibrations_per_cm": [4055], "bonded_neighbours_Å": {"F95": "H96 0.92", "H96": "F95 0.92"}, "bader_charges_e": {"F95": -0.77, "H96": 0.77}, "homo_lumo_gap_eV": {"r²SCAN+rVV10": 9.72, "HSE06-D3(BJ)": 10.73}}, {"state": "the adsorbed complex", "is": "a minimum off the path, the lowest that was found with the gas whole, which may lie at another site", "energy_eV": -0.47, "lengths_Å": {"F95–H96": 0.94, "H96–O91": 1.67, "F95–O91": 2.61}, "stiff_vibrations_per_cm": [3533], "bonded_neighbours_Å": {"O91": "H92 0.96, Si72 1.64", "F95": "H96 0.94", "H96": "F95 0.94"}, "bader_charges_e": {"O91": -1.46, "F95": -0.86, "H96": 0.82, "sum over the atoms from the gas": -0.04}, "gap_eV": {"r²SCAN+rVV10": 5.8, "HSE06-D3(BJ)": 6.9}, "dipole_e_Å": -0.22}, {"state": "the path's start", "is": "a minimum", "energy_eV": -0.4, "lengths_Å": {"Si79–F95": 3.32, "O80–H96": 1.81, "F95–H96": 0.94, "Si79–O80": 1.68}}, {"state": "the saddle", "is": "a saddle", "energy_eV": 0.28, "lengths_Å": {"Si79–F95": 2.08, "O80–H96": 1.25, "F95–H96": 1.12, "Si79–O80": 1.83}, "angles_deg": {"H96–F95–Si79": 73, "O80–Si79–F95": 68, "F95–H96–O80": 138, "Si79–O80–H96": 81}, "imaginary_wavenumber_per_cm": 523, "stiff_vibrations_per_cm": [1834], "bonded_neighbours_Å": {"Si79": "F94 1.59, F95 2.08, O70 1.62, O68 1.63, O80 1.83", "O80": "H96 1.25, Si75 1.70, Si79 1.83", "F95": "H96 1.12, Si79 2.08", "H96": "F95 1.12, O80 1.25"}, "bader_charges_e": {"Si79": 3.24, "O80": -1.54, "F95": -0.8, "H96": 0.69, "sum over the atoms from the gas": -0.11}, "gap_eV": {"r²SCAN+rVV10": 5.78, "HSE06-D3(BJ)": 6.9}, "dipole_e_Å": -0.5}, {"state": "the path's end", "is": "a minimum", "energy_eV": -1.96, "lengths_Å": {"Si79–F95": 1.59, "O80–H96": 0.96, "F95–H96": 2.0, "Si79–O80": 3.72}, "stiff_vibrations_per_cm": [3852], "bonded_neighbours_Å": {"Si79": "F94 1.57, F95 1.59, O70 1.59, O68 1.61", "O80": "H96 0.96, Si75 1.61", "F95": "Si79 1.59", "H96": "O80 0.96"}, "bader_charges_e": {"Si79": 3.27, "O80": -1.47, "F95": -0.85, "H96": 0.68, "sum over the atoms from the gas": -0.17}, "gap_eV": {"r²SCAN+rVV10": 6.0, "HSE06-D3(BJ)": 7.12}, "dipole_e_Å": -0.65}]}, "structures": {"about": "Positions in Å of the reacting groups and the atoms that hold them, with the vacuum along +z. The minima and saddles are r²SCAN+rVV10's. The slab is periodic in its plane, so two bonded atoms may be printed a cell apart.", "the path's start": "O68 11.74 6.08 13.29; O70 9.85 5.99 15.11; Si75 13.22 8.58 14.40; Si79 11.41 6.29 14.87; O80 12.04 7.77 15.33; F94 12.23 5.23 15.71; F95 9.62 8.86 15.99; H96 10.52 8.63 15.83", "the saddle": "O68 11.66 6.25 13.26; O70 9.82 5.66 15.11; Si75 13.29 8.62 14.40; Si79 11.23 6.40 14.82; O80 12.11 7.91 15.39; F94 12.21 5.46 15.65; F95 10.04 8.10 14.65; H96 11.01 8.42 15.11", "the path's end": "O68 11.57 6.00 13.16; O70 9.60 4.95 14.69; Si75 13.32 8.73 14.69; Si79 10.96 5.78 14.63; O80 12.89 8.52 16.23; F94 12.04 5.08 15.54; F95 10.66 7.20 15.27; H96 12.05 8.09 16.40"}, "run_times": ["search for the lowest product with the learned potential PET-MAD and D3(BJ) (96 atoms): 428 s on 16 vCPUs (AMD EPYC).", "search for the step's paths with the learned potential PET-MAD and D3(BJ) (96 atoms): 1,835 s on 16 vCPUs (AMD EPYC).", "starts for a second search with the learned potential PET-MAD and D3(BJ) (96 atoms): 357 s on 8 vCPUs (AMD EPYC).", "searches for saddles and their ends with a learned potential, and not DFT (96 atoms): 58 s on one shared H100.", "single points on a second search's paths with the learned potential PET-MAD and D3(BJ) (96 atoms): 113 s on 4 vCPUs (AMD EPYC).", "first guesses at the step's saddles with the learned potential PET-MAD and D3(BJ) (96 atoms): 311 s on 16 vCPUs (AMD EPYC).", "relaxations with a learned potential, and not DFT (96 atoms): 33 s on one shared H100.", "checks of the proposed structures with the learned potential PET-MAD and D3(BJ) (96 atoms): 41 s on 8 vCPUs (AMD EPYC).", "single points of a molecule or a capped cluster in HSE06-D3(BJ), ωB97M-V, r²SCAN+rVV10, in a triple-zeta basis, in PySCF, 5 runs (2 to 13 atoms): 10 to 71 s each on 8 vCPUs (AMD EPYC).", "CCSD(T) of a molecule or a capped cluster in a triple-zeta basis, with MP2 in a quadruple-zeta one, in PySCF, 2 runs (2 to 11 atoms): 10 to 104 s each on 8 vCPUs (AMD EPYC).", "CCSD(T) of a molecule or a capped cluster in a triple-zeta basis, with MP2 in a quadruple-zeta one, in PySCF, 3 runs (13 atoms): 172 to 250 s each on 16 vCPUs (AMD EPYC)."]}